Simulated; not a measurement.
{"formula": "BiB3O6", "space_group": "P2_1/c", "property": "refractive index and optical absorption", "method": {"name": "r²SCAN with spin–orbit coupling, by independent particles, with the shift that would give HSE06's gap without the coupling, and without excitons, local fields or phonons", "program": "dft", "known_error": "In our tests it missed 15 measured gaps of compounds of Tl, Pb or Bi by 0.4 eV on average, mostly too low, and eight refractive indices were 4% too high."}, "notes": ["Each transition is smeared by 0.1 eV, which limits how well an onset is placed.", "The remaining notes are on the crystal's structure and ground state.", "With spin–orbit coupling a gap in r²SCAN is usually too narrow, so it needn't be nearer the real one than the gap without."], "values": {"refractive_index_at_long_wavelengths": 1.91, "electronic_permittivity": 3.63, "refractive_index_at_589_nm": 1.95, "refractive_index_at_589_nm_by_polarisation": {"at 44° from c": 1.91, "at 39° from a": 1.96, "along b": 1.97}, "birefringence_at_long_wavelengths": 0.052, "birefringence_at_589_nm": 0.06, "abbe_number": 31, "onset_of_direct_absorption_at_1_per_μm_eV": 4.79, "onset_above_band_gap_eV": 0.19, "onset_of_direct_absorption_at_10_per_μm_eV": 5.04, "direct_absorption_at_589_nm_per_μm": 0, "efficiency_of_an_ideal_solar_cell_0.5_μm_thick_by_direct_absorption_percent": 0.0}, "measured": ["Measured on BiB3O6 (monoclinic, C2): electronic permittivity 2.9 (single crystal, along b, 300 K, polarized IR reflectivity).", "Measured on BiB3O6 (monoclinic, C2): electronic permittivity 3.3 (single crystal, along c, 300 K, polarized IR reflectivity).", "Measured on BiB3O6 (C2): refractive index 1.917 (single crystal, at 1064 nm, greatest principal value, 298 K).", "Measured on BiB3O6 (C2): refractive index 1.919 (single crystal, greatest principal value).", "Measured on BiB3O6 (C2): refractive index 1.757 (single crystal, at 1064 nm, least principal value, 298 K).", "Measured on Bi(BO2)3 (C2): refractive index 1.9518 (at 589 nm, greatest principal value).", "Measured on Bi(BO2)3 (C2): refractive index 1.7806 (at 589 nm, least principal value)."], "structure": {"cell": {"a": 4.425, "b": 6.735, "c": 14.001, "beta": 95.59}, "sites": [["Bi", "4e", 0.2206, 0.2017, 0.069], ["B", "4e", 0.1216, 0.081, 0.3599], ["B", "4e", 0.1726, 0.6899, 0.7476], ["B", "4e", 0.3436, 0.7409, 0.088], ["O", "4e", 0.0635, 0.1816, 0.2672], ["O", "4e", 0.158, 0.5632, 0.0936], ["O", "4e", 0.233, 0.6187, 0.8406], ["O", "4e", 0.2338, 0.6306, 0.506], ["O", "4e", 0.3413, 0.1891, 0.4273], ["O", "4e", 0.346, 0.6393, 0.6763]], "relaxed_in": "r²SCAN", "starting_structure": "a calculated one from the Materials Project"}, "ground_state": {"method": "r²SCAN", "program": "dft", "energy_above_hull_meV_per_atom": 6, "magnetic_order": "none"}, "notes_on_the_results": {"notes": ["Every transition is moved up by 0.93 eV, which without the coupling would make the least direct gap 5.80 eV, as in HSE06. The coupling narrows r²SCAN's least direct gap by 1.03 eV, to 3.85 eV, which the shift makes 4.77 eV. It narrows r²SCAN's band gap by 0.84 eV, and the same change turns the 5.44 eV in HSE06 into 4.60 eV.", "Some polarisation reaches 1 per μm at 4.77 eV, and at 4.88 eV all of them do, a spread of 0.11 eV. The first polarisation lies along b and the last at 27° from a, 90° apart.", "Up to 12 eV, the mean ε₂, smoothed by 0.1 eV, has peaks of 3.7 at 5.6 eV and 4.2 at 8.3 eV.", "Without the coupling, by the same functional and shift, absorption would reach 1 per μm at 5.80 eV, which is 0.36 eV above its band gap of 5.44 eV; the index at 589 nm would be 1.91; the Abbe number would be 39.9; a film's efficiency would be 0.0%.", "The remaining notes are on the crystal's structure and ground state.", "The crystal lies 6 meV per atom above another structure of this formula, one from the Materials Project in space group Pca2_1.", "Without spin–orbit coupling, a wide gap in r²SCAN of an oxide of Bi is typically within about 10% of the measured edge of absorption."]}, "run_times": {"this_property": ["r²SCAN single point (40 atoms, 30 k-points): 25 s on 4 vCPUs (AMD EPYC).", "HSE06 single point with band energies (40 atoms, 18 k-points, bands at 9 k-points): 52 s on 16 vCPUs (AMD EPYC).", "r²SCAN+SOC single point with band energies (40 atoms, 30 k-points, with a search for the band edges over many further k-points): 31 s on 16 vCPUs (AMD EPYC).", "r²SCAN+SOC single point with independent-particle optics (40 atoms, 70 k-points, 560-point k-mesh for the optics, 198 empty bands): 63 min on 32 vCPUs (AMD EPYC).", "r²SCAN single point with independent-particle optics, 2 runs (40 atoms, 99 empty bands): 4.3 min (48 k-points, k·p interpolation between the k-points) and 4.8 min (70 k-points, 560-point k-mesh for the optics) on 16 vCPUs (AMD EPYC).", "Together these used 36 vCPU-hours."]}}